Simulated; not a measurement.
{"formula": "Cu3TiTe2S2", "space_group": "Cmm2", "property": "electric field gradients and quadrupole couplings", "method": {"name": "r²SCAN", "program": "dft", "known_error": "In our tests on 74 crystals, 83 quadrupole couplings of various elements lay typically 10% from the measured ones, and within 25% four times in five, though small ones can be far off."}, "notes": ["The gradients are for atoms at rest. Vzz is the tensor's principal value of largest size. A coupling is the size of eQVzz/h, for the isotope's tabulated quadrupole moment Q (Stone, IAEA, INDC(NDS)-0833, 2021). A site's number counts its element's sites in the structure's order.", "Spin–orbit coupling is left out, which can move the gradients at and beside Te. In our tests it moved some heavy elements' by next to nothing, and Bi's in Bi₂Se₃ by over half."], "caution": "Some of these results are doubtful; see the notes after them.", "structure": {"cell": {"a": 8.092, "b": 7.85, "c": 5.738}, "sites": [["Cu", "2a", 0, 0, 0], ["Cu", "4c", 0.25, 0.25, 0.4524], ["Ti", "2a", 0, 0, 0.4895], ["Te", "4d", 0.2665, 0, 0.7523], ["S", "4e", 0, 0.2305, 0.2518]], "relaxed_in": "r²SCAN", "starting_structure": "a calculated one, made by putting other elements into a structure from the Materials Project or the Crystallography Open Database and relaxing it with the learned potential PET-OMat"}, "values": {"sites": {"Cu1": {"Vzz_1e21_V_per_m2": -1.49, "asymmetry": 0.38, "Vzz_axis": "along c", "isotope": "63Cu", "quadrupole_coupling_size_MHz": 7.94, "highest_NQR_line_MHz": 4.07}, "Cu2": {"Vzz_1e21_V_per_m2": -4.68, "asymmetry": 0.25, "Vzz_axis": "at 30° to its shortest bond (to S)", "isotope": "63Cu", "quadrupole_coupling_size_MHz": 24.9, "highest_NQR_line_MHz": 12.6}, "Ti": {"Vzz_1e21_V_per_m2": 0.91, "asymmetry": 0.0, "isotope": "49Ti", "quadrupole_coupling_size_MHz": 5.46, "highest_NQR_line_MHz": 1.17}, "Te": {"Vzz_1e21_V_per_m2": 26.5, "asymmetry": 0.82}, "S": {"Vzz_1e21_V_per_m2": -6.64, "asymmetry": 0.48, "isotope": "33S", "quadrupole_coupling_size_MHz": 11.1, "highest_NQR_line_MHz": 5.78}}}, "ground_state": {"method": "r²SCAN", "program": "dft", "energy_above_hull_meV_per_atom": 62, "magnetic_order": "none"}, "notes_on_the_results": {"notes": ["At Cu1, a coarser mesh of k-points changes the gradient by 5%.", "At Cu2, a coarser mesh of k-points changes the gradient by 6%.", "By Löwdin's projections, Cu1's d orbitals hold 9.73 electrons, and dxy + dx²−y² − (dxz + dyz)/2 − dz² is +0.03, with z along the axis of Vzz; Cu2's d orbitals hold 9.73 electrons, and dxy + dx²−y² − (dxz + dyz)/2 − dz² is −0.02, with z along the axis of Vzz. These counts move charge from anions to cations, so they compare only between sites with like neighbours, and to about 0.03 electron. A positive imbalance makes Vzz more positive, but uneven p orbitals, which aren't counted, often outweigh it.", "At Ti, Te and S, a coarser mesh of k-points may change the gradient by up to a quarter, or by 0.04 × 10²¹ V/m² where it is small.", "Where the asymmetry is near 1, Vzz's sign and axis say little."]}, "run_times": {"this_property": ["r²SCAN single point with electric field gradients, 2 runs (8 atoms): 16 s (1,024 k-points) and 41 s (2,178 k-points) on 16 vCPUs (AMD EPYC).", "r²SCAN single point (8 atoms, 500 k-points): 67 s on 4 vCPUs (AMD EPYC).", "Together these used 20 vCPU-minutes."]}}